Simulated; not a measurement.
{"formula": "BiPt2Se3", "space_group": "P-3m1", "property": "relaxed structure and formation energy", "method": {"name": "r²SCAN+rVV10", "program": "dft"}, "notes": ["The hull is built from a list of measured and predicted phases of these elements, in the same method. Most of those were relaxed by a learned potential and then loosely by DFT, which in a few left the potential's cell as it was.", "In our tests the cohesive energies of 22 transition metals missed by 0.4 eV per atom on average, and a compound carries its elements' errors in proportion.", "Without spin–orbit coupling, which lowers free atoms of Tl, Pb, Bi and Po, the cohesive energy is too high.", "The states at the Fermi level are averaged over about 0.1 eV.", "A label such as Pt1 counts that element's sites, in the structure's order.", "The formation energy is relative to rhombohedral Bi, fcc Pt and trigonal Se.", "Our list of phases has no other structure of this formula, so none was compared."], "values": {"formation_energy_eV_per_atom": -0.376, "energy_above_hull_meV_per_atom": 41, "cohesive_energy_eV_per_atom": 4.19, "band_gap_eV": 0.0, "states_at_fermi_level_per_eV_per_atom": 0.39, "unenhanced_sommerfeld_coefficient_mJ_per_K2_per_mol_of_atoms": 0.93, "density_g_per_cm3": 10.51, "volume_Å3_per_atom": 22.02, "magnetic_order": "none", "formation_energy_with_spin_orbit_eV_per_atom": -0.368, "band_gap_with_spin_orbit_eV": 0.0, "states_at_fermi_level_with_spin_orbit_per_eV_per_atom": 0.34, "dimensions_of_bonding": 3, "is_polar": false, "nearest_neighbours_Å": {"Pt–Se": 2.5, "Bi–Pt": 2.82}, "neighbours": {"Bi": "3 Pt at 2.82 Å and 3 Se at 3.09 Å [3 more Se at 3.65 Å]", "Pt1": "6 Se at 2.59 Å [PtSe₆ octahedron, angles 80 to 100°]", "Pt2": "4 Se at 2.50 Å and 2 Bi at 2.82 Å", "Se": "3 Pt (2 at 2.50 and 1 at 2.59 Å) and 1 Bi at 3.09 Å"}, "shortest_distances_of_other_pairs_Å": {"Pt–Pt": 3.84}, "lowest_mixture_of_other_formulas": [{"formula": "PtSe2", "space_group": "P-3m1", "share_of_atoms": 0.5, "formation_energy_eV_per_atom": -0.443, "structure_is_from": "the Materials Project"}, {"formula": "BiPtSe", "space_group": "P2_13", "share_of_atoms": 0.5, "formation_energy_eV_per_atom": -0.392, "structure_is_from": "the Materials Project"}], "energy_above_that_mixture_meV_per_atom": 41}, "structure": {"cell": {"a": 7.678, "c": 5.176}, "sites": [["Bi", "2d", "1/3", "2/3", 0.3371], ["Pt", "1a", 0, 0, 0], ["Pt", "3e", 0.5, 0, 0], ["Se", "6i", 0.172, 0.828, 0.7654]], "relaxed_in": "r²SCAN+rVV10", "before_relaxation": {"source": "a guess, made by putting other elements into a known structure and scaling its cell", "space_group": "P-3m1", "cell": {"a": 7.84, "c": 5.123}, "sites": [["Bi", "2d", "1/3", "2/3", 0.2926], ["Pt", "1a", 0, 0, 0], ["Pt", "3e", 0.5, 0, 0], ["Se", "6i", 0.1712, 0.8288, 0.7567]]}}, "notes_on_the_results": {"notes": ["DFT reaches this structure both by itself and after a learned potential has taken the relaxation's first steps. No distortion of lower symmetry was looked for, except any that an order of spins or orbitals brings, so the crystal may be unstable against one.", "The values with spin–orbit coupling rest on a further run, with no atom moved. All the others leave it out. The coupling's change in the states at the Fermi level is only rough, above all near a band's edge, since its tetrahedra aren't corrected for the bands' curvature.", "Through its 3 Se, Bi shares edges with 3 Pt, and corners with 3 Pt. Through its 6 Se, Pt1 shares edges with 6 Pt, and corners with 6 Bi. Through its 4 Se, Pt2 shares edges with 2 Bi and 2 Pt, and corners with 4 Pt (Pt–Se–Pt 100°).", "No lower state came from starting with parallel spins."], "on_the_method": {"known_error": "On compounds with a large volume per atom in our tests, it missed measured formation enthalpies by 0.06 eV per atom and volumes by 1.7% on average. Its competing phases and elements may have used any of our builds. Put on one zero, their energies agreed within 0.13 meV per atom in nine of ten, but about one magnetic run in fifty ended in another state."}}, "run_times": {"relaxation_and_ground_state": ["The learned potential PET-MAD, first guess at the structure, which DFT may not use (12 atoms): 9 s on 4 vCPUs (AMD EPYC).", "r²SCAN+rVV10 single point, 3 runs (12 atoms): from 19 s to 20 s (both of those: 36 k-points, spin-polarised) on 4 vCPUs (Intel Xeon), summing to 58 s.", "r²SCAN+rVV10 single point, 3 runs (12 atoms): from 6 s (175 k-points, spin-polarised, light settings) to 16 s (480 k-points) on 16 vCPUs, summing to 32 s.", "r²SCAN+rVV10 relaxation, 2 runs (12 atoms): 11 s (72 k-points, 6 steps) and 15 s (175 k-points, 7 steps) on 16 vCPUs (Intel Xeon).", "r²SCAN+rVV10 single point with band energies (12 atoms, 200 k-points, bands at 132 k-points): 16 s on 16 vCPUs (Intel Xeon).", "r²SCAN+rVV10 single point with density of states (12 atoms, 72 k-points, 576-point k-mesh for the density of states): 9 s on 16 vCPUs (Intel Xeon).", "r²SCAN+rVV10+SOC single point with density of states (12 atoms, 72 k-points, 576-point k-mesh for the density of states): 1.7 min on 16 vCPUs (Intel Xeon).", "Together these used 54 vCPU-minutes."]}}